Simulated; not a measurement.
{"reaction": "[VO₂(OH)₂]⁻ + HF ⇌ [VO₂F(OH)]⁻ + H₂O", "what": "Exchange of hydroxide, oxide or water for HF, to give V(V) with 1 × fluoride, at a net charge of −1", "ligand": {"name": "fluoride", "as_a_neutral_molecule": "HF", "SMILES_without_its_movable_protons,_and_with_its_donors_numbered": "[F-:1]"}, "about": "An equilibrium in water at 25 °C and infinite dilution, of the sort that decides what wet etches, cleans and polishes dissolve and keep in solution. A complex here has one central atom, and is given in its lowest form found, with whatever number of bound waters that has. Ions and ligands are crossed to fill series, so many of these species would really precipitate, polymerise or react further, or form too slowly to be seen, and none of that is considered.", "series": ["Exchange of hydroxide, oxide or water for HF, to give M(V) with 1 × fluoride, at a net charge of −1", "Exchange of hydroxide, oxide or water for L, with a charge of 0, to give V(V) with 1 × L, at a net charge of −1", "Exchange of hydroxide, oxide or water for HF, to give V(V) with n × fluoride, at a net charge of −1", "Exchange of hydroxide, oxide or water for HF, to give V(V) with 1 × fluoride, at a net charge of q"], "method": {"solvent": "There are two models of the water, both inside a continuum. The fuller one gives each solute 12 explicit outer waters, beyond any that are bound to its centre. The other has no outer waters. The continuum has no hydrogen bonds, and hydrates small or highly charged ions too weakly, so without outer waters a reaction that neutralises charge is often too favourable by many powers of ten.", "structures": "The learned potential OrbMol-v2, with a cheap continuum and corrections from DFT, searched the number of bound waters, the donors, the protons' places, the shape and the conformation. The lowest forms were then relaxed in B3LYP-D4 by PySCF, in C-PCM water with SMD's radii, with def2-SVP on H to F, def2-TZVP on heavier atoms (less the main groups' f functions), and diffuse functions on N, chalcogens and halogens. They were ranked by their free energy in ωB97M-V, the main method, less 8 kJ/mol for each bound water, which is our estimate of its gain from outer waters. The lowest was given outer waters, as were any close second and any likely form with one or two more bound waters, which may last only among outer ones. The lowest of those was then taken, by that method and the potential's vibrations, or by DFT's own where those were in doubt. It's used in every method. The model with no outer waters uses the form from which that cluster was begun, which needn't be its own lowest. Except under its clusters, a species is described below as it is with no outer waters.", "outer_waters": "The learned potential searched about 250 arrangements of the outer waters on that form, and B3LYP-D4 relaxed the whole of the likeliest cluster in which the solute keeps its protons and ligands. Its vibrations are from one-sided differences of DFT's forces, less the potential's estimate of their anharmonic error. A solute X has the chemical potential of X(H₂O)₁₂, less that of (H₂O)₁₂ at a twelfth of the liquid's concentration. One minimum so stands for the liquid's many arrangements. Bound waters may come off as it relaxes, which leaves more than 12 outer ones, and those further ones are subtracted at water's own chemical potential. The solute's conformation isn't searched again among the waters, so it may keep an inner hydrogen bond that they would really open. A free ligand, or an ion with only water's ligands, usually has the mean of two or three independent searches. Any CCSD(T) value with outer waters is ωB97M-V's, plus what CCSD(T) changes in the reaction without them, in which each proton is for this counted as H₃O⁺ less H₂O. There is none if a species has another form among the waters.", "free_energies": "All methods share the terms for nuclear motion: a rigid rotor with B3LYP-D4's unscaled harmonic vibrations, from differences of its forces, with Grimme's free-rotor entropy for modes under about 100 cm⁻¹. Small imaginary wavenumbers, which waters' nearly free turns often give, count as real. The terms include the spin's multiplicity and the symmetry number, which for a complex and its clusters is that of its donors on the nearest ideal polyhedron, halved if it's chiral and its ligand isn't. A linear complex has the whole molecule's, if that is larger. Other forms, conformers and orbital degeneracy aren't counted. Solutes are at 1 mol/L, and water is the pure liquid.", "stand_ins": "So it searched again, with a closed-shell element standing in for the centre, for the forms and outer waters of [VO₂(OH)₂]⁻, and for the forms and outer waters of [VO₂F(OH)]⁻. DFT relaxed both results with the real element, and the second was taken if it was clearly lower or a new form.", "energies": "Final energies are single points by PySCF, in the def2-TZVPD basis with density fitting, in SMD's continuum of water at 25 °C, with SMD18's radii for Br and I and at least 2 Å for each metal. Elements past Kr have def2's scalar-relativistic core potentials, and there is no other relativity, no spin–orbit coupling and no counterpoise correction. The second continuum is C-PCM, with 1.2 times the van der Waals radii (1.32 Å for H, and at least 2.4 Å for metals) and no surface tensions. The values in a vacuum are on the same structures. There most ions with two or more negative charges don't bind their last electrons, which only the basis holds in. CCSD(T) is a composite estimate of its basis limit in a vacuum, with ωB97M-V's solvation energy added: Hartree–Fock in quadruple zeta, MP2's correlation extrapolated from triple and quadruple zeta (both by PySCF), and Psi4's DLPNO-CCSD(T) less its local MP2 in triple zeta, with its normal cut-offs, but for a tight one on pairs and looser ones on triples. The bases are jun-cc-pV(n+d)Z for H, B to F and Al to Cl, cc-pwCVnZ for the d block, and aug-cc-pwCVnZ less its highest diffuse shell for the heavier p block, with core potentials from Cu on. The d block's outer cores and the heavier p block's d shells are correlated, and other cores are frozen. On 14 small reactions of ours, the local approximation was 0.014 eV (0.6% of their mean size) from canonical CCSD(T) on average, and at most 0.04 eV (3%), and bound every complex a little too weakly. The local approximation can err more for a metal's oxo ions than for other species. On seven such reactions it was within 0.04 eV of canonical CCSD(T) for four, and off by 1.0, 2.2 and 2.3 powers of ten for the rest, the last being for HMnO₄'s pKa with no outer waters, which it puts at −2.0 against the canonical −4.3 (about 50% off).", "water": "With outer waters, a water molecule's chemical potential is the step from (H₂O)₁₂ to (H₂O)₁₃, by the means of about 16 searches of each. Without them, it's that of one molecule in the continuum, at 55.34 mol/L.", "properties": "Charges, spins and Wiberg's bond orders are of ωB97M-V's orbitals in SMD, in intrinsic atomic orbitals that are built on the free atoms' Hartree–Fock orbitals. The frontier levels are that calculation's too, where the lowest empty one is often a diffuse state, and the dipole is about the centre of mass.", "tests": "Of 464 species that were searched again with twice the starts, 13 came out over 14 kJ/mol lower with outer waters, which is 2.5 powers of ten in a constant, and 13 as much higher. The largest fall was 25 kJ/mol. Of 925 searches of outer waters on ions that had several, 1 ended over 25 kJ/mol above their middle one, or the lower of two. Such a stray is left out, but wouldn't be noticed in a complex with a ligand, which nearly always has only one. In 189 reactions with no outer waters, ωB97M-V/def2-QZVPPD was 2.9 kJ/mol from the main method on average (4.2% of their free energies' mean size). In 189 reactions with no outer waters, ωB97M-V by Psi4 was 0.9 kJ/mol from the main method on average (1.3% of their free energies' mean size).", "runs": "The runs below include those on rival forms, whose warnings needn't apply to the forms that are used."}, "doubts": ["Some of these results are doubtful; see the notes after them."], "results": [{"model": "with 12 outer waters", "equation": "[VO₂(OH)₂]⁻ + HF ⇌ [VO₂F(OH)]⁻ + H₂O", "known_error": "We found too few measured constants of this sort to check it. As a rough guide, this is the check of our binding constants. Against 553 binding constants that were measured, or follow from measured constants, ωB97M-V's values with 12 outer waters were 2.5 powers of ten off on average (50% of their mean size), with a mean error of +1.8.", "scatter": "Independent searches of one solute's outer waters scatter by about 6 kJ/mol, which here is a standard deviation of about 1.3 in the value.", "log₁₀ K of exchange": {"ωB97M-V": 4.2, "PBE0-D3(BJ)": 3.5, "r²SCAN-D4": 2.4, "CCSD(T)": 3.8}, "agreement": "The 4 methods agree in sign, and span 1.8, or 43% of ωB97M-V's value. They share the structures and the model of the water, whose errors aren't in that spread."}, {"model": "with no outer waters", "equation": "[VO₂(OH)₂]⁻ + HF ⇌ [VO₂F(OH)]⁻ + H₂O", "known_error": "We found too few measured constants of this sort to check it. As a rough guide, this is the check of our binding constants. Against 553 binding constants that were measured, or follow from measured constants, ωB97M-V's values with no outer waters were 9.3 powers of ten off on average (185% of their mean size), with a mean error of +9.3.", "log₁₀ K of exchange": {"ωB97M-V": 8.0, "PBE0-D3(BJ)": 7.8, "r²SCAN-D4": 8.3, "LC-ωPBE-D3(BJ)": 8.6, "CCSD(T)": 7.6}, "agreement": "The 5 methods agree in sign, and span 1.0, or 12% of ωB97M-V's value. They share the structures and the model of the water, whose errors aren't in that spread.", "in_another_continuum": {"ωB97M-V in C-PCM": 8.3}}], "free_energy's_parts_kJ_per_mol": {"ωB97M-V energy in a vacuum": -69.5, "ωB97M-V SMD solvation": 14.7, "B3LYP-D4 nuclear motion, with spin and symmetry": 9.1, "total with no outer waters": -45.7, "ωB97M-V change to the model with outer waters": 21.6, "total with 12 outer waters": -24.1}, "species": [{"species": "[VO₂(OH)₂]⁻", "spin": "singlet", "coordination_number": 4, "shape": "tetrahedral", "bonds_to_the_centre": [{"donor": "O", "B3LYP-D4_lengths_Å": [1.628, 1.633], "ωB97M-V_bond_orders": [1.69, 1.68]}, {"donor": "OH", "B3LYP-D4_lengths_Å": [1.829, 1.829], "ωB97M-V_bond_orders": [0.76, 0.76]}], "ωB97M-V_charges_e": {"V": 1.43, "OH, on average": -0.47, "O, on average": -0.75}, "most_positive_proton": {"on": "O", "ωB97M-V_charge_e": 0.404, "B3LYP-D4_bond_length_Å": 0.971}, "ωB97M-V_levels_eV": {"highest filled": -10.254, "lowest empty": 0.835}, "ωB97M-V_dipole_D": 5.62, "ωB97M-V_SMD_solvation_energy_kJ_per_mol": -290.9, "CCSD_T1_diagnostic": 0.0321, "B3LYP-D4_zero_point_energy_kJ_per_mol": 84.0, "symmetry_number": 2, "searched": {"relaxations by the learned potential": 528, "constitutions ranked by DFT": 24, "forms that DFT began to relax": 11}, "its_clusters_with_outer_waters": [{"hydrogen_bonds_given_to_the_outer_waters": 2, "hydrogen_bonds_taken_from_them": 6, "ωB97M-V_charge_on_them_e": -0.19, "B3LYP-D4_bonds_to_the_centre_Å": {"O": [1.629, 1.656], "OH": [1.798, 1.811]}, "ωB97M-V_chemical_potential_less_that_with_no_outer_waters_kJ_per_mol": 3.6}, {"hydrogen_bonds_given_to_the_outer_waters": 2, "hydrogen_bonds_taken_from_them": 6, "ωB97M-V_charge_on_them_e": -0.18, "B3LYP-D4_bonds_to_the_centre_Å": {"O": [1.641, 1.649], "OH": [1.788, 1.813]}, "ωB97M-V_chemical_potential_less_that_with_no_outer_waters_kJ_per_mol": 5.6}, {"hydrogen_bonds_given_to_the_outer_waters": 2, "hydrogen_bonds_taken_from_them": 7, "ωB97M-V_charge_on_them_e": -0.22, "B3LYP-D4_bonds_to_the_centre_Å": {"O": [1.627, 1.655], "OH": [1.791, 1.824]}, "ωB97M-V_chemical_potential_less_that_with_no_outer_waters_kJ_per_mol": 5.6}]}, {"species": "HF", "spin": "singlet", "most_positive_proton": {"on": "F", "ωB97M-V_charge_e": 0.511, "B3LYP-D4_bond_length_Å": 0.936}, "ωB97M-V_most_negative_donor's_charge_e": -0.51, "ωB97M-V_levels_eV": {"highest filled": -14.327, "lowest empty": 2.126}, "ωB97M-V_dipole_D": 2.17, "ωB97M-V_SMD_solvation_energy_kJ_per_mol": -17.9, "CCSD_T1_diagnostic": 0.01, "B3LYP-D4_zero_point_energy_kJ_per_mol": 23.4, "symmetry_number": 1, "searched": {"relaxations by the learned potential": 88, "constitutions ranked by DFT": 1, "forms that DFT began to relax": 1}, "its_clusters_with_outer_waters": [{"hydrogen_bonds_given_to_the_outer_waters": 1, "hydrogen_bonds_taken_from_them": 2, "ωB97M-V_charge_on_them_e": 0.17, "ωB97M-V_chemical_potential_less_that_with_no_outer_waters_kJ_per_mol": -12.1}, {"hydrogen_bonds_given_to_the_outer_waters": 1, "hydrogen_bonds_taken_from_them": 1, "ωB97M-V_charge_on_them_e": 0.16, "ωB97M-V_chemical_potential_less_that_with_no_outer_waters_kJ_per_mol": -9.1}, {"hydrogen_bonds_given_to_the_outer_waters": 1, "hydrogen_bonds_taken_from_them": 2, "ωB97M-V_charge_on_them_e": 0.17, "ωB97M-V_chemical_potential_less_that_with_no_outer_waters_kJ_per_mol": -8.6}]}, {"species": "[VO₂F(OH)]⁻", "spin": "singlet", "coordination_number": 4, "shape": "tetrahedral", "bonds_to_the_centre": [{"donor": "F", "B3LYP-D4_lengths_Å": [1.808], "ωB97M-V_bond_orders": [0.6]}, {"donor": "O", "B3LYP-D4_lengths_Å": [1.623, 1.625], "ωB97M-V_bond_orders": [1.72, 1.71]}, {"donor": "OH", "B3LYP-D4_lengths_Å": [1.813], "ωB97M-V_bond_orders": [0.8]}], "ωB97M-V_charges_e": {"V": 1.47, "F": -0.59, "O, on average": -0.72, "OH": -0.44}, "most_positive_proton": {"on": "O", "ωB97M-V_charge_e": 0.41, "B3LYP-D4_bond_length_Å": 0.972}, "ωB97M-V_levels_eV": {"highest filled": -10.399, "lowest empty": 0.685}, "ωB97M-V_dipole_D": 3.96, "ωB97M-V_SMD_solvation_energy_kJ_per_mol": -263.3, "CCSD_T1_diagnostic": 0.0321, "B3LYP-D4_zero_point_energy_kJ_per_mol": 55.7, "symmetry_number": 1, "searched": {"relaxations by the learned potential": 528, "constitutions ranked by DFT": 22, "forms that DFT began to relax": 12}, "B3LYP-D4_harmonic_wavenumbers_cm⁻¹": "188 232 254 274 318 352 614 662 718 943 986 3773", "B3LYP-D4_atoms_Å": "V 0.000 0.000 0.000; F -0.636 -1.188 1.205; O 0.546 1.312 0.783; O -1.336 0.440 -1.144; O 1.200 -0.682 -0.857; H -1.877 1.212 -0.908", "its_clusters_with_outer_waters": [{"hydrogen_bonds_given_to_the_outer_waters": 1, "hydrogen_bonds_taken_from_them": 5, "ωB97M-V_charge_on_them_e": -0.16, "B3LYP-D4_bonds_to_the_centre_Å": {"F": [1.797], "O": [1.629, 1.63], "OH": [1.794]}, "ωB97M-V_chemical_potential_less_that_with_no_outer_waters_kJ_per_mol": 7.6}], "the_first_cluster's_B3LYP-D4_atoms_Å": "V 0.000 0.000 0.000; F 0.033 -0.828 1.594; O 0.298 1.589 0.194; O -1.625 -0.204 -0.733; O 1.114 -0.660 -0.990; H -2.264 0.576 -0.763; O -1.297 -0.169 -5.094; H -1.891 0.191 -5.770; H -0.855 0.625 -4.688; O -1.107 3.161 -1.734; H -0.514 2.751 -1.073; H -1.978 2.755 -1.526; O 2.328 0.898 -2.897; H 1.956 0.298 -2.208; H 2.796 0.312 -3.511; O -4.805 -0.758 2.122; H -4.277 -1.312 1.486; H -5.733 -0.935 1.903; O -2.660 -1.315 -3.027; H -2.177 -0.977 -2.238; H -2.178 -0.947 -3.811; O -0.012 1.939 -3.982; H 0.836 1.585 -3.624; H -0.449 2.372 -3.210; O -4.145 -3.345 -1.924; H -3.646 -2.687 -2.462; H -5.078 -3.173 -2.121; O -4.886 0.268 -2.696; H -4.135 -0.356 -2.862; H -5.564 -0.268 -2.258; O -3.369 1.756 -0.962; H -3.767 1.843 -0.061; H -4.029 1.298 -1.537; O -3.217 -2.192 0.457; H -2.619 -1.520 0.062; H -3.626 -2.635 -0.321; O -4.150 1.824 1.634; H -4.425 0.893 1.849; H -4.864 2.395 1.956; O -1.524 2.742 2.144; H -2.418 2.384 1.959; H -0.945 2.351 1.461"}], "notes_on_the_results": {"doubts": ["[VO₂(OH)₂]⁻: CCSD's T1 diagnostic is large, at 0.032, so CCSD(T) is less sure than usual.", "[VO₂F(OH)]⁻: CCSD's T1 diagnostic is large, at 0.032, so CCSD(T) is less sure than usual."]}, "run_times": ["a search by a learned potential (OrbMol-v2, with a cheap continuum), with single points by B3LYP-D4 in C-PCM water in PySCF, 4 runs (2 to 13 atoms): 18 to 84 s each on 8 vCPUs (AMD EPYC, Intel Xeon).", "relaxation of the likeliest forms by B3LYP-D4 in C-PCM water, in PySCF, 9 runs (2 to 10 atoms): 16 to 161 s each on 4 vCPUs (AMD EPYC, Intel Xeon).", "a search by a learned potential (OrbMol-v2, with a cheap continuum), with single points and forces by B3LYP-D4 in C-PCM water in PySCF, 2 runs (15 to 16 atoms): 151 to 152 s each on 8 vCPUs (AMD EPYC).", "a search by a learned potential (OrbMol-v2, with a cheap continuum and a closed-shell stand-in for the centre), with single points by B3LYP-D4 in C-PCM water in PySCF, 2 runs (12 to 13 atoms): 62 to 70 s each on 8 vCPUs (AMD EPYC).", "a search by a learned potential (OrbMol-v2, with a cheap continuum and a closed-shell stand-in for the centre), with single points and forces by B3LYP-D4 in C-PCM water in PySCF, 2 runs (15 to 16 atoms): 203 to 234 s each on 8 vCPUs (AMD EPYC, Intel Xeon).", "vibrations by B3LYP-D4 in C-PCM water, in PySCF, 4 runs (2 to 7 atoms): 5 to 85 s each on 4 vCPUs (AMD EPYC).", "def2-TZVPD single points in PySCF, in four functionals in SMD water, and in ωB97M-V also in C-PCM and a vacuum, 5 runs (2 to 7 atoms): 9 to 149 s each on 4 vCPUs (AMD EPYC, Intel Xeon).", "a search for forms with more bound waters by a learned potential (OrbMol-v2, with a cheap continuum), with single points by B3LYP-D4 in C-PCM water in PySCF, 2 runs (12 to 13 atoms): 40 to 42 s each on 8 vCPUs (AMD EPYC, Intel Xeon).", "a search of outer waters by a learned potential (OrbMol-v2, with a cheap continuum), 7 runs (38 to 43 atoms): 366 to 795 s each on 32 vCPUs (AMD EPYC, Intel Xeon).", "relaxation with outer waters by B3LYP-D4 in C-PCM water, in PySCF, 11 runs (38 to 43 atoms): 313 to 1,073 s each on 16 vCPUs (AMD EPYC, Intel Xeon).", "a search of outer waters by a learned potential (OrbMol-v2, with a cheap continuum), with a closed-shell stand-in for the centre, 4 runs (42 to 43 atoms): 455 to 930 s each on 32 vCPUs (AMD EPYC, Intel Xeon).", "vibrations with outer waters by B3LYP-D4 in C-PCM water, in PySCF, 7 runs (38 to 43 atoms): 856 to 2,607 s each on 32 vCPUs (AMD EPYC).", "def2-TZVPD single points in PySCF, in three functionals in SMD water, 4 runs (42 to 43 atoms): 637 to 797 s each on 16 vCPUs (AMD EPYC).", "def2-TZVPD single points in PySCF, in three functionals in SMD water, 3 runs (38 atoms): 551 to 857 s each on 8 vCPUs (AMD EPYC, Intel Xeon)."]}